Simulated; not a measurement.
{"formula": "CaNbRh", "space_group": "P4/nmm", "property": "electric field gradients and quadrupole couplings", "method": {"name": "r²SCAN+rVV10", "program": "dft", "known_error": "In our tests on 74 crystals, 83 quadrupole couplings of various elements lay typically 10% from the measured ones, and within 25% four times in five, though small ones can be far off."}, "notes": ["The gradients are for atoms at rest. Vzz is the tensor's principal value of largest size. A coupling is the size of eQVzz/h, for the isotope's tabulated quadrupole moment Q (Stone, IAEA, INDC(NDS)-0833, 2021)."], "caution": "Some of these results are doubtful; see the notes after them.", "values": {"sites": {"Ca": {"Vzz_1e21_V_per_m2": -2.98, "asymmetry": 0.0, "isotope": "43Ca", "quadrupole_coupling_size_MHz": 2.94, "highest_NQR_line_MHz": 0.629}, "Nb": {"Vzz_1e21_V_per_m2": 1.52, "asymmetry": 0.0, "Vzz_axis": "along c", "isotope": "93Nb", "quadrupole_coupling_size_MHz": 11.7, "highest_NQR_line_MHz": 1.96}, "Rh": {"Vzz_1e21_V_per_m2": -7.84, "asymmetry": 0.0}}}, "structure": {"origin_choice": 2, "cell": {"a": 3.21, "c": 12.331}, "sites": [["Ca", "2c", 0.25, 0.25, 0.1438], ["Nb", "2c", 0.25, 0.25, 0.4249], ["Rh", "2c", 0.25, 0.25, 0.6889]], "relaxed_in": "r²SCAN+rVV10", "starting_structure": "a calculated one from the Open Quantum Materials Database"}, "ground_state": {"method": "r²SCAN+rVV10", "program": "dft", "energy_above_hull_meV_per_atom": 44, "magnetic_order": "none"}, "notes_on_the_results": {"notes": ["By Löwdin's projections, Nb's d orbitals hold 4.19 electrons, and dxy + dx²−y² − (dxz + dyz)/2 − dz² is −0.03, with z along the axis of Vzz. These counts move charge from anions to cations, so they compare only between sites with like neighbours, and to about 0.03 electron. A positive imbalance makes Vzz more positive, but uneven p orbitals, which aren't counted, often outweigh it.", "At Ca and Rh, a coarser mesh of k-points may change the gradient by up to a quarter, or by 0.04 × 10²¹ V/m² where it is small."]}, "run_times": {"this_property": ["r²SCAN+rVV10 single point with electric field gradients (6 atoms, 3,240 k-points): 18 s on 16 vCPUs (Intel Xeon).", "r²SCAN+rVV10 single point with electric field gradients (6 atoms, 1,452 k-points): 36 s on 4 vCPUs (Intel Xeon).", "r²SCAN+rVV10 single point (6 atoms, 676 k-points): 31 s on 4 vCPUs (Intel Xeon).", "Together these used 9.3 vCPU-minutes."]}}